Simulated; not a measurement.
{"material": "amorphous SiO₂/largely crystalline HfO₂ with an oxide layer of 75% Y and 25% Ga", "family": "dipole layers between amorphous silica and largely crystalline hafnia", "design": {"dopant": "Ga", "codopant": "Y", "share": 75}, "added_cations_1e14_per_cm2": {"Ga": 1.81, "Y": 5.44}, "method": "Learned potentials made this structure. NEP89 quenched the two films, and PET-MAD relaxed them, and then, with every mass set to 25 u, melted the middle of the stack at 5000 K, held it at 3200 K for 4.5 ps, cooled it to 1400 K in 9 ps and then to 100 K, and relaxed it. r²SCAN at 500 eV (PAW, Γ point, dipole correction) then relaxed it for up to 12 steps, towards 0.12 eV/Å. Atoms tagged 0 stayed where the potentials put them, and those tagged 2 moved as one body. The undoped stacks' and crystalline oxides' values were calculated beforehand in the DFT code, with the same PAW files. A threshold shift is the vacuum step of a blank, which is the same stack with a layer of HfO₂, less this stack's.", "check_against_measurements": "This method missed its check: for six elements, differences between mean shifts were 0.32 V off, where 0.25 was allowed and predicting no change gives 0.44. That supports a large change's direction, and not its size. The other quantities are unchecked. No measured shift was compared for Ga. Measured with Y alone, in other stacks: −0.14 V for 0.1 nm of its oxide, and −0.22 V for 0.7 nm (Zheng et al., IEEE Transactions on Electron Devices, 2022).", "limits": "There is no silicon channel, gate metal or fixed charge, and the layer was put at the interface by hand. The potentials have no explicit long-range electrostatics. PET-MAD's energies favour large dipoles more than r²SCAN's do, so it probably exaggerates differences between layers. The slab's free faces can set its gap. The melt's height is fixed by an assumed volume for each oxide, which the added thickness mostly repeats.", "note": "This is one small glass. Its step scatters from glass to glass by 0.6 to 1.2 V, depending on the layer, so only the mean of many is a prediction. A state's shares are as the DFT code divides it among the atoms, and another division would give other shares.", "zero_of_the_shifts": "The blank only adds HfO₂ to HfO₂, which should shift nothing, yet its vacuum step lies 0.26 ± 0.05 V from that of the stack with no layer, for an unknown cause. So the zero of these shifts is unsure by about that much, and those from the blank were mostly more negative than the measured ones. This layer's mean shift is negative from the blank and positive from the stack with no layer, so the calculation doesn't show which way it moves a threshold.", "threshold_shift_of_all_cells_V": {"mean": -0.229, "standard_error": 0.067, "cells": 128, "mean_from_the_stack_with_no_layer": 0.036}, "r2SCAN": {"vacuum_step_hafnia_less_silica_eV": -2.492, "slab_gap_eV": 3.281, "highest_filled_state_shares": {"O": 0.95, "Si": 0.04, "Hf": 0.0, "Ga": 0.0, "Y": 0.01}, "lowest_empty_state_shares": {"O": 0.41, "Si": 0.0, "Hf": 0.58, "Ga": 0.0, "Y": 0.02}, "threshold_shift_V": 1.347, "largest_force_left_eV_per_angstrom": 0.062, "dopants": {"Ga": {"effective_coordination_number": 3.97, "oxygen_bond_angstrom": 1.863, "share_of_its_oxygens_on_Si": 0.57, "share_of_its_oxygens_on_Hf": 0.43}, "Y": {"effective_coordination_number": 5.15, "oxygen_bond_angstrom": 2.269, "share_of_its_oxygens_on_Si": 0.48, "share_of_its_oxygens_on_Hf": 0.65}}, "Si_O_Si_bridges": 38, "oxygens_on_one_Si": 20, "O_O_bonds": 0}, "structure_from_the_learned_potentials": {"cell_angstrom": [10.5, 10.5, 29.0], "elements": "O O O O O O O O O Si O O Si Si O Si Si Si O O O O O O O Si O O O O O Si O O O O O O O O O O Si Si Si O Si O O O Si O O O Si Si O O Si Si Si O Si O Si Si O O Si O Si Si O Hf O O Hf Hf Hf O O Hf Hf O O O O Hf O O O O Hf Hf Hf Hf Hf O O O O Hf Hf O O O Hf O Hf O O O Hf Hf O O Hf O O Hf O Hf O O O Hf Hf O O O O O O Hf O O O O O O O O O O O Ga O O O Y Y Y O O O Y O O Y O O Ga O Y", "tags": "01101110110101000101001000100111001000011100110111111101000100000100111121112212122111121122111111222112222212221121222222121221111122122212111111111111111111111111", "positions_angstrom": [[2.528, 2.356, 7.764], [2.938, 10.16, 11.787], [0.848, 9.268, 10.356], [9.384, 2.866, 5.491], [0.958, 3.995, 12.176], [7.172, 6.229, 10.603], [8.779, 5.012, 18.172], [5.701, 1.542, 8.149], [4.168, 1.647, 10.226], [5.657, 6.616, 10.909], [9.777, 0.232, 5.761], [4.671, 6.256, 9.612], [1.121, 2.605, 8.538], [1.53, 0.839, 16.174], [4.651, 5.591, 5.221], [5.046, 5.304, 8.376], [5.757, 1.38, 6.536], [9.836, 9.258, 9.72], [10.267, 6.33, 7.577], [0.032, 0.92, 15.611], [6.161, 8.542, 7.879], [0.676, 4.146, 8.381], [6.655, 10.194, 9.997], [8.3, 8.687, 6.209], [2.06, 7.514, 8.362], [2.782, 2.344, 6.145], [2.787, 2.25, 12.268], [6.246, 7.569, 5.436], [6.214, 5.723, 7.344], [6.404, 3.35, 13.155], [9.254, 6.524, 12.288], [8.76, 6.467, 10.741], [2.756, 3.814, 5.457], [6.211, 10.37, 6.062], [2.199, 6.432, 11.752], [10.495, 1.789, 7.696], [9.468, 9.701, 8.215], [2.093, 6.323, 6.052], [4.251, 1.66, 5.923], [4.06, 9.564, 9.095], [1.197, 2.245, 10.108], [9.142, 10.349, 10.702], [6.706, 8.83, 6.382], [8.045, 3.649, 6.078], [3.722, 1.077, 11.669], [3.124, 2.766, 19.388], [3.29, 5.213, 6.04], [8.63, 8.459, 14.852], [0.429, 1.252, 12.398], [5.368, 8.203, 10.716], [1.827, 5.285, 12.762], [5.423, 3.915, 9.125], [7.534, 0.861, 12.452], [3.038, 4.64, 13.736], [1.117, 7.121, 7.091], [6.415, 2.043, 12.263], [1.428, 1.684, 5.496], [7.371, 4.934, 5.249], [9.78, 4.975, 8.343], [1.259, 2.469, 11.724], [6.162, 5.963, 5.738], [6.855, 2.518, 6.101], [9.676, 9.382, 6.645], [8.59, 4.231, 7.518], [10.389, 1.69, 6.065], [5.562, 9.168, 9.309], [3.717, 4.89, 7.57], [0.492, 8.458, 6.399], [7.658, 10.133, 11.28], [9.376, 5.241, 9.883], [5.437, 2.361, 9.498], [8.96, 4.671, 16.576], [3.493, 9.216, 23.779], [9.937, 7.174, 14.001], [10.478, 0.13, 20.1], [0.828, 8.697, 13.335], [1.744, 2.816, 23.348], [1.744, 8.065, 23.346], [5.88, 3.533, 17.251], [6.996, 6.776, 23.715], [10.257, 7.348, 18.274], [3.493, 5.401, 22.248], [5.244, 8.064, 23.347], [10.131, 3.58, 16.232], [8.656, 1.757, 18.329], [5.158, 5.919, 12.243], [7.192, 1.059, 15.363], [10.497, 0.151, 22.248], [5.226, 5.282, 17.809], [0.895, 5.739, 14.089], [10.492, 3.966, 23.772], [5.243, 9.531, 21.959], [1.749, 1.159, 19.554], [5.125, 6.34, 19.46], [1.829, 4.336, 19.496], [8.809, 1.582, 16.343], [5.074, 4.727, 13.853], [5.565, 6.135, 15.074], [10.495, 6.777, 23.715], [3.495, 1.526, 23.721], [1.744, 4.28, 21.957], [8.91, 8.092, 16.86], [5.167, 1.531, 19.608], [8.746, 9.535, 21.955], [1.746, 1.554, 21.767], [8.747, 6.806, 21.761], [8.744, 2.814, 23.341], [10.495, 9.218, 23.772], [8.649, 10.356, 19.264], [6.991, 3.964, 23.768], [5.241, 1.552, 21.761], [6.995, 1.525, 23.712], [5.152, 7.588, 16.34], [8.906, 6.602, 19.626], [5.244, 6.803, 21.763], [6.84, 0.367, 20.054], [5.242, 2.815, 23.342], [8.743, 4.283, 21.954], [8.75, 1.555, 21.759], [10.493, 5.4, 22.246], [1.746, 6.802, 21.763], [6.994, 0.148, 22.246], [3.53, 0.293, 20.102], [3.494, 3.967, 23.774], [1.619, 0.316, 17.722], [6.993, 5.4, 22.246], [3.494, 0.149, 22.252], [9.113, 6.039, 15.724], [0.507, 2.813, 19.44], [5.276, 9.358, 15.378], [3.479, 5.467, 20.12], [8.23, 8.425, 19.306], [1.747, 9.529, 21.955], [8.745, 8.067, 23.343], [4.218, 7.687, 18.291], [3.494, 6.775, 23.718], [10.494, 1.525, 23.718], [5.242, 4.281, 21.952], [0.49, 8.029, 15.923], [6.994, 9.216, 23.772], [7.058, 5.749, 20.099], [10.452, 5.291, 20.177], [5.046, 1.12, 12.695], [7.007, 7.594, 17.094], [4.864, 3.337, 15.501], [1.912, 8.647, 14.869], [7.681, 3.635, 16.336], [1.871, 5.216, 17.686], [3.067, 7.538, 15.782], [7.07, 9.72, 14.163], [4.533, 1.095, 15.512], [8.781, 3.346, 19.729], [7.49, 8.876, 12.236], [5.089, 1.578, 17.566], [9.165, 7.818, 9.963], [1.73, 4.242, 15.675], [6.548, 2.341, 10.689], [2.399, 2.205, 15.996], [2.846, 8.07, 10.164], [8.815, 10.065, 17.244], [2.497, 10.348, 15.26], [1.048, 10.076, 12.05], [6.392, 3.105, 19.252], [1.872, 7.451, 17.653]]}, "structure_after_r2SCAN": {"cell_angstrom": [10.5, 10.5, 29.0], "elements": "O O O O O O O O O Si O O Si Si O Si Si Si O O O O O O O Si O O O O O Si O O O O O O O O O O Si Si Si O Si O O O Si O O O Si Si O O Si Si Si O Si O Si Si O O Si O Si Si O Hf O O Hf Hf Hf O O Hf Hf O O O O Hf O O O O Hf Hf Hf Hf Hf O O O O Hf Hf O O O Hf O Hf O O O Hf Hf O O Hf O O Hf O Hf O O O Hf Hf O O O O O O Hf O O O O O O O O O O O Ga O O O Y Y Y O O O Y O O Y O O Ga O Y", "tags": "01101110110101000101001000100111001000011100110111111101000100000100111121112212122111121122111111222112222212221121222222121221111122122212111111111111111111111111", "positions_angstrom": [[2.528, 2.356, 7.764], [2.942, 10.302, 11.806], [0.905, 9.449, 10.27], [9.384, 2.866, 5.491], [0.98, 4.159, 12.088], [7.161, 6.389, 10.434], [8.56, 5.368, 17.973], [5.701, 1.542, 8.149], [4.18, 1.733, 10.232], [5.655, 6.76, 10.787], [9.777, 0.232, 5.761], [4.66, 6.329, 9.544], [1.121, 2.605, 8.538], [1.378, 1.145, 15.953], [4.651, 5.591, 5.221], [5.046, 5.304, 8.376], [5.757, 1.38, 6.536], [9.878, 9.316, 9.709], [10.267, 6.33, 7.577], [-0.124, 1.247, 15.407], [6.161, 8.542, 7.879], [0.676, 4.146, 8.381], [6.687, 10.281, 9.916], [8.3, 8.687, 6.209], [2.06, 7.514, 8.362], [2.782, 2.344, 6.145], [2.818, 2.403, 12.275], [6.246, 7.569, 5.436], [6.214, 5.723, 7.344], [6.363, 3.524, 13.054], [9.129, 6.562, 12.252], [8.747, 6.511, 10.68], [2.756, 3.814, 5.457], [6.211, 10.37, 6.062], [2.163, 6.627, 11.629], [10.495, 1.789, 7.696], [9.468, 9.701, 8.215], [2.093, 6.323, 6.052], [4.251, 1.66, 5.923], [4.064, 9.708, 8.998], [1.243, 2.282, 10.113], [9.169, 10.384, 10.711], [6.706, 8.83, 6.382], [8.045, 3.649, 6.078], [3.732, 1.206, 11.679], [2.877, 3.178, 19.185], [3.29, 5.213, 6.04], [8.607, 8.797, 14.673], [0.442, 1.426, 12.399], [5.323, 8.332, 10.628], [1.79, 5.496, 12.649], [5.43, 3.95, 9.145], [7.558, 0.988, 12.388], [3.002, 4.905, 13.637], [1.117, 7.121, 7.091], [6.44, 2.18, 12.223], [1.428, 1.684, 5.496], [7.371, 4.934, 5.249], [9.78, 4.975, 8.343], [1.288, 2.618, 11.708], [6.162, 5.963, 5.738], [6.855, 2.518, 6.101], [9.676, 9.382, 6.645], [8.59, 4.231, 7.518], [10.389, 1.69, 6.065], [5.556, 9.283, 9.236], [3.717, 4.89, 7.57], [0.492, 8.458, 6.399], [7.651, 10.238, 11.222], [9.353, 5.248, 9.878], [5.452, 2.394, 9.474], [8.818, 4.995, 16.393], [3.235, 9.687, 23.577], [9.845, 7.401, 13.855], [10.232, 0.571, 19.906], [0.771, 8.872, 13.191], [1.486, 3.286, 23.146], [1.487, 8.536, 23.144], [5.745, 3.907, 17.07], [6.738, 7.246, 23.513], [10.096, 7.729, 18.121], [3.235, 5.872, 22.046], [4.986, 8.535, 23.145], [9.997, 3.903, 16.101], [8.383, 2.162, 18.122], [5.17, 6.096, 12.134], [7.031, 1.352, 15.195], [10.24, 0.622, 22.046], [5.02, 5.66, 17.597], [0.828, 5.98, 13.943], [10.234, 4.437, 23.57], [4.985, 10.002, 21.757], [1.5, 1.574, 19.335], [4.904, 6.694, 19.279], [1.574, 4.731, 19.325], [8.65, 1.921, 16.142], [5.035, 4.949, 13.731], [5.507, 6.389, 14.927], [10.237, 7.248, 23.513], [3.238, 1.997, 23.519], [1.487, 4.751, 21.755], [8.831, 8.48, 16.659], [4.924, 1.946, 19.408], [8.489, 10.006, 21.753], [1.488, 2.024, 21.565], [8.49, 7.277, 21.559], [8.486, 3.284, 23.139], [10.237, 9.689, 23.57], [8.408, 10.777, 19.074], [6.734, 4.435, 23.566], [4.983, 2.023, 21.559], [6.738, 1.996, 23.51], [5.056, 7.832, 16.206], [8.662, 7.012, 19.399], [4.986, 7.274, 21.561], [6.592, 0.793, 19.867], [4.985, 3.285, 23.14], [8.486, 4.754, 21.752], [8.492, 2.026, 21.557], [10.236, 5.871, 22.044], [1.489, 7.273, 21.561], [6.737, 0.619, 22.044], [3.277, 0.726, 19.921], [3.236, 4.438, 23.572], [1.42, 0.706, 17.532], [6.735, 5.871, 22.044], [3.236, 0.62, 22.05], [9.02, 6.351, 15.542], [0.252, 3.221, 19.237], [5.151, 9.616, 15.296], [3.204, 5.91, 19.922], [8.045, 8.851, 19.145], [1.489, 10.0, 21.753], [8.488, 8.538, 23.141], [4.114, 8.082, 18.13], [3.236, 7.246, 23.516], [10.237, 1.996, 23.516], [4.984, 4.752, 21.75], [0.417, 8.305, 15.785], [6.737, 9.687, 23.57], [6.825, 6.152, 19.91], [10.205, 5.713, 19.99], [5.071, 1.245, 12.693], [6.957, 7.872, 16.92], [4.739, 3.617, 15.364], [1.846, 8.88, 14.718], [7.526, 3.987, 16.107], [1.662, 5.568, 17.518], [2.974, 7.76, 15.653], [6.931, 9.937, 14.054], [4.429, 1.373, 15.35], [8.532, 3.742, 19.554], [7.391, 9.0, 12.18], [4.946, 1.946, 17.398], [9.301, 7.85, 9.986], [1.621, 4.546, 15.545], [6.583, 2.393, 10.641], [2.266, 2.495, 15.773], [2.851, 8.215, 10.091], [8.678, 10.446, 17.075], [2.366, 10.606, 15.12], [1.035, 10.266, 11.954], [6.15, 3.534, 19.096], [1.734, 7.778, 17.514]]}, "run_times": ["melt and quench of 2 cells with the learned potential PET-MAD, 64 runs (164 atoms): 2,831 to 5,038 s each on 4 vCPUs (AMD EPYC, Intel Xeon).", "r²SCAN relaxation, 128 runs (164 atoms): 103 to 878 s each on 16 vCPUs (AMD EPYC, Intel Xeon).", "HSE06 single point, 4 runs (164 atoms): 434 to 702 s each on 16 vCPUs (AMD EPYC, Intel Xeon)."]}